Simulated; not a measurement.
{"formula": "Sc2Zr4In3", "space_group": "C2/m", "property": "magnetic ground state among collinear orders", "method": {"name": "r²SCAN", "program": "dft", "known_error": "On metals with no moment on V to Ni or in an f shell in our tests, it told rightly whether a magnet has a net moment or is an antiferromagnet in 4 of 7, gave moments to 7 of 18 that have no magnetic order, and made weak magnets' moments several times too large. Its competing phases and elements may have used any of our builds. Put on one zero, their energies agreed within 0.13 meV per atom in nine of ten, but about one magnetic run in fifty ended in another state."}, "notes": ["The moments are spins alone, and a site's is that within a sphere whose radius is about 0.4 of its atom's shortest bond.", "A label such as Zr1 counts that element's sites, in the structure's order."], "caution": "Some of these results are doubtful; see the notes after them.", "values": {"magnetic_order": "antiferromagnetic", "kind_of_order_is_decided_in_this_method": true, "net_moment_μB_per_formula_unit": 0.0, "site_moments_μB": {"Sc": [0.06, -0.06], "Zr1": [0.41, -0.41], "Zr2": [0.38, -0.38]}, "list_of_orders": [{"order": "the ground state's order (spins opposed in all of the Zr2–Zr2 pairs at 3.02 Å, none of the Zr1–Zr1 pairs at 3.27 Å and all of the Zr2–Zr2 pairs at 4.77 Å)", "energy_meV_per_magnetic_atom": -9.0}, {"order": "spins opposed in all of the Zr2–Zr2 pairs at 3.02 Å, none of the Zr1–Zr1 pairs at 3.27 Å and none of the Zr2–Zr2 pairs at 4.77 Å (0.3 μB on Zr)", "energy_meV_per_magnetic_atom": -6.2}, {"order": "spins opposed in all of the Zr2–Zr2 pairs at 3.02 Å, all of the Zr1–Zr1 pairs at 3.27 Å and none of the Zr2–Zr2 pairs at 4.77 Å (0.2 μB on Zr)", "energy_meV_per_magnetic_atom": -4.4}, {"order": "parallel spins (0.2 μB on only half of the Zr)", "energy_meV_per_magnetic_atom": 0}]}, "structure": {"cell": {"a": 10.636, "b": 4.541, "c": 9.506, "beta": 116.98}, "sites": [["Sc", "4i", 0.321, 0, 0.7639], ["Zr", "4i", 0.0071, 0, 0.3323], ["Zr", "4i", 0.3354, 0, 0.1083], ["In", "2a", 0, 0, 0], ["In", "4i", 0.3457, 0, 0.4404]], "relaxed_in": "r²SCAN", "starting_structure": "a calculated one from the Alexandria database"}, "ground_state": {"method": "r²SCAN", "program": "dft", "energy_above_hull_meV_per_atom": 83}, "notes_on_the_results": {"notes": ["By their coarse meshes of k-points, the list's energies can be several meV off.", "Spins are opposed in all of the Zr2–Zr2 pairs at 3.05 Å and in none of the Zr1–Zr2 pairs at 3.08 Å. DFT often gives a metal weak moments that the real one lacks, so this one's may not be real.", "This is the lowest state found from 13 collinear starts. The list's distances and energies, per Zr, are from rougher runs with fewer k-points, on the structure relaxed from parallel spins. With the two compared states relaxed and with the full k-points, this state lies 11.9 meV per Zr below parallel spins. The list leaves out further states, from −1.8 up."]}}